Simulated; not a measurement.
{"formula": "Ba3CaCu", "space_group": "Pm-3m", "property": "relaxed structure and formation energy", "method": {"name": "r²SCAN", "program": "dft", "known_error": "On alloys and other crystals with few anions or none in our tests, it missed measured formation enthalpies by 0.05 eV per atom and volumes by 1.5% on average. Its competing phases and elements may have used any of our builds. Put on one zero, their energies agreed within 0.13 meV per atom in nine of ten, but about one magnetic run in fifty ended in another state."}, "notes": ["A learned potential took the relaxation's first steps, and DFT finished it. No distortion of lower symmetry was looked for, except any that an order of spins or orbitals brings, so the crystal may be unstable against one.", "The hull is built from a list of measured and predicted phases of these elements, in the same method. Most of those were relaxed by a learned potential and then loosely by DFT, which in a few left the potential's cell as it was.", "In our tests the cohesive energies of 22 transition metals missed by 0.4 eV per atom on average, and a compound carries its elements' errors in proportion.", "The states at the Fermi level are averaged over about 0.1 eV.", "The formation energy is relative to bcc Ba, fcc Ca and fcc Cu.", "Our list of phases has no other structure of this formula, so none was compared."], "structure": {"cell": {"a": 6.383}, "sites": [["Ba", "3c", 0, 0.5, 0.5], ["Ca", "1a", 0, 0, 0], ["Cu", "1b", 0.5, 0.5, 0.5]], "relaxed_in": "r²SCAN", "before_relaxation": {"source": "a calculated one from the Alexandria database", "space_group": "Pm-3m", "cell": {"a": 6.377}, "sites": [["Ba", "3c", 0, 0.5, 0.5], ["Ca", "1a", 0, 0, 0], ["Cu", "1b", 0.5, 0.5, 0.5]]}}, "values": {"formation_energy_eV_per_atom": 0.064, "energy_above_hull_meV_per_atom": 107, "cohesive_energy_eV_per_atom": 2.35, "band_gap_eV": 0.0, "states_at_fermi_level_per_eV_per_atom": 0.76, "unenhanced_sommerfeld_coefficient_mJ_per_K2_per_mol_of_atoms": 1.79, "density_g_per_cm3": 3.29, "volume_Å3_per_atom": 52.0, "magnetic_order": "none", "dimensions_of_bonding": 3, "is_polar": false, "nearest_neighbours_Å": {"Ba–Cu": 3.19, "Ba–Ca": 4.51}, "neighbours": {"Ba": "2 Cu at 3.19 Å (180° apart), 8 Ba at 4.51 Å and 4 Ca at 4.51 Å", "Ca": "12 Ba at 4.51 Å [cuboctahedron]", "Cu": "6 Ba at 3.19 Å [octahedron]"}, "lowest_mixture_of_other_formulas": [{"formula": "Ba", "share_of_atoms": 0.6}, {"formula": "CaCu", "space_group": "P2_1/m", "share_of_atoms": 0.4, "formation_energy_eV_per_atom": -0.108, "structure_is_from": "the Materials Project"}], "energy_above_that_mixture_meV_per_atom": 107}, "notes_on_the_results": {"notes": ["No lower state came from starting with parallel or opposed spins. The first, coarse run had moments, which died in the relaxation."]}, "run_times": {"relaxation_and_ground_state": ["The learned potential PET-MAD, first guess at the structure, which DFT may not use (5 atoms): 14 s on 4 vCPUs (Intel Xeon).", "r²SCAN single point, 6 runs: from 8 s (5 atoms, 128 k-points, light settings) to 35 s (10 atoms, 64 k-points, spin-polarised, light settings) on 4 vCPUs (Intel Xeon), summing to 1.8 min.", "r²SCAN relaxation, 2 runs (5 atoms, 256 k-points, spin-polarised, 4 steps): 12 to 14 s each on 16 vCPUs (Intel Xeon).", "r²SCAN relaxation (5 atoms, 500 k-points, 3 steps): 17 s on 4 vCPUs (Intel Xeon).", "r²SCAN single point with band energies (5 atoms, 256 k-points, bands at 44 k-points): 16 s on 4 vCPUs (Intel Xeon).", "Together these used 17 vCPU-minutes."]}}